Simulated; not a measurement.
{"material": "amorphous Al₀.₉B₀.₁O₁.₅ on GaN", "family": "amorphous insulators on GaN and silicon carbide", "design": {"channel": "GaN", "host": "Al", "guest": "B", "share": 0.1, "nitrogen": 0}, "what": "one cell of amorphous Al₀.₉B₀.₁O₁.₅", "formula": "Al45B5O75", "method": "Quenched from the melt with the learned potential PET-MAD, which also gave the vibrations, and relaxed with its cell in r²SCAN (our DFT code). The gap with vibrations is from one snapshot, so its difference from the gap at rest is noisy. A gap is at Γ. It passes over one filled level for every 20 anions, and up to as many empty ones that are spread over fewer than ten atoms. Our DFT code is version 0.2.0, and VASP is version 6.6.1, in our patched build r10. PET-MAD gives forces in two ways, as the gradient of its energy and by a quicker direct prediction, which needn't agree with it. This cell was quenched with the gradient, and the glasses in the method's own check against measurements with the direct forces. The optical permittivity is from r²SCAN in VASP.", "check_against_measurements": {"summary": "Barriers for holes were compared with 18 photoemission values from three groups, mostly of simple oxides on GaN. A change of insulator within one group's values was 0.63 eV off, against 1.03 eV for predicting no change, but among the metal oxides alone it was hardly better than predicting no change. Barriers for electrons failed the same check (1.6 eV off, no better than no change), and oxynitrides, the interface's own dipole and the other properties are unchecked.", "properties": {"barrier for holes": {"bar": "missed, with an error in a change of 0.63 eV, where 0.5 was allowed and predicting no change gives 1.03", "least_change_taken_as_resolved": "0.65 eV"}}, "failed": {"barrier for electrons": "an error in a change of 1.63 eV, against a bar of 0.50 and 1.60 for predicting no change"}}, "known_limit": "Against 12 measured cases on GaN and SiC, ten of this method's conduction edges were within about 0.8 eV, as often high as low. MgO's was about 3 eV too low, and that of an oxide of Al and Ti 1.5 eV too high. So a change in the barrier for electrons between insulators was no better than predicting none.", "caveats": ["By our own rule, a cell is partly crystallised if its cations' strongest Bragg peak is over half a perfect crystal's. Glassy ones have 0.15 to 0.4 of it, and some lie between.", "The hybrid's gaps of these glasses can miss those of real films by about 2 eV either way. Silica's is 9.9 eV against a measured 8.9 (Afanas'ev and Stesmans, 2000), and MgO's barriers on GaN are 2.3 eV for holes and 0.1 for electrons, against a measured 1.2 and 2.8 (Supardan and colleagues, 2019)."], "quench_ps": 14.1, "partly_crystallised": false, "density_g_cm3": 2.78, "optical_permittivity_zz": 2.56, "gap_ev": {"r2scan": 4.194, "hse06": 5.301, "dielectric_dependent_pbe0": 7.489, "dielectric_dependent_pbe0_with_vibrations": 6.824}, "cations": {"Al": {"anions_around": 4.378, "median_bond_angstrom": 1.8}, "B": {"anions_around": 3.2, "median_bond_angstrom": 1.385}}, "largest_force_left_ev_angstrom": 0.057, "structure_from_learned_potential": {"lattice_angstrom": [[11.424, 0.0, 0.0], [0.0, 11.424, 0.0], [0.0, 0.0, 11.424]], "sites_fractional": [["O", 0.8888, 0.4374, 0.3226], ["O", 0.9502, 0.19, 0.3423], ["O", 0.9678, 0.5234, 0.507], ["O", 0.2305, 0.2148, 0.5975], ["Al", 0.8306, 0.1164, 0.8371], ["Al", 0.1235, 0.9097, 0.0973], ["Al", 0.1163, 0.4955, 0.153], ["Al", 0.7166, 0.5602, 0.9459], ["O", 0.6583, 0.8358, 0.707], ["O", 0.9795, 0.5801, 0.1952], ["Al", 0.507, 0.7157, 0.0046], ["Al", 0.2833, 0.0799, 0.9381], ["B", 0.2056, 0.7417, 0.399], ["O", 0.1083, 0.6318, 0.6855], ["O", 0.5408, 0.325, 0.8322], ["O", 0.8444, 0.5745, 0.0349], ["O", 0.8602, 0.6833, 0.6637], ["Al", 0.5316, 0.6126, 0.7012], ["Al", 0.5763, 0.5422, 0.4804], ["Al", 0.1326, 0.1832, 0.4837], ["O", 0.2438, 0.4247, 0.8407], ["Al", 0.3805, 0.3206, 0.8309], ["Al", 0.98, 0.2546, 0.0532], ["Al", 0.007, 0.5662, 0.3582], ["O", 0.0928, 0.3711, 0.0628], ["Al", 0.2479, 0.5308, 0.3379], ["Al", 0.0084, 0.7466, 0.6829], ["Al", 0.0522, 0.4441, 0.6084], ["O", 0.3231, 0.7211, 0.3906], ["O", 0.9378, 0.9676, 0.3276], ["O", 0.9716, 0.4306, 0.7347], ["O", 0.1772, 0.0191, 0.7525], ["O", 0.7397, 0.1314, 0.2453], ["Al", 0.0571, 0.0898, 0.8493], ["O", 0.1837, 0.1691, 0.3361], ["B", 0.3606, 0.6908, 0.8538], ["O", 0.9432, 0.2452, 0.9015], ["O", 0.4055, 0.0426, 0.6103], ["Al", 0.2295, 0.5457, 0.7331], ["B", 0.6509, 0.9417, 0.763], ["O", 0.3934, 0.2332, 0.2345], ["O", 0.5815, 0.4018, 0.4058], ["O", 0.146, 0.8403, 0.4028], ["Al", 0.3106, 0.3465, 0.5532], ["Al", 0.4874, 0.1327, 0.5225], ["Al", 0.2507, 0.6657, 0.065], ["Al", 0.1979, 0.3333, 0.9562], ["O", 0.6019, 0.6024, 0.0527], ["Al", 0.9376, 0.3213, 0.4131], ["O", 0.9279, 0.0176, 0.9188], ["O", 0.1125, 0.6072, 0.0254], ["O", 0.4091, 0.2531, 0.4682], ["O", 0.2576, 0.5654, 0.1837], ["O", 0.2506, 0.8138, 0.1083], ["O", 0.3475, 0.1686, 0.8205], ["O", 0.4656, 0.4338, 0.2034], ["O", 0.5852, 0.4821, 0.6332], ["O", 0.5363, 0.6201, 0.337], ["Al", 0.8558, 0.6296, 0.5179], ["O", 0.1151, 0.448, 0.3031], ["Al", 0.5524, 0.3391, 0.6754], ["Al", 0.2925, 0.1037, 0.6864], ["Al", 0.8742, 0.3516, 0.8107], ["O", 0.3402, 0.0583, 0.0815], ["O", 0.8254, 0.7681, 0.8945], ["O", 0.82, 0.0818, 0.5175], ["O", 0.7508, 0.4152, 0.8972], ["Al", 0.2952, 0.106, 0.2414], ["O", 0.7947, 0.315, 0.4797], ["O", 0.066, 0.053, 0.5054], ["O", 0.7383, 0.1669, 0.9617], ["O", 0.6516, 0.625, 0.8137], ["O", 0.9574, 0.1021, 0.7262], ["O", 0.1576, 0.1863, 0.93], ["Al", 0.9371, 0.868, 0.9192], ["O", 0.2082, 0.4546, 0.6083], ["O", 0.7085, 0.4832, 0.2293], ["O", 0.8513, 0.3256, 0.113], ["Al", 0.6554, 0.292, 0.9246], ["Al", 0.9713, 0.6633, 0.0603], ["O", 0.3937, 0.982, 0.2796], ["O", 0.5337, 0.864, 0.3783], ["Al", 0.7544, 0.7359, 0.7643], ["O", 0.0043, 0.1293, 0.1278], ["O", 0.9966, 0.8174, 0.0591], ["O", 0.2512, 0.739, 0.841], ["O", 0.349, 0.941, 0.8728], ["B", 0.4945, 0.9718, 0.3545], ["Al", 0.4504, 0.3092, 0.1133], ["Al", 0.8347, 0.0846, 0.3549], ["O", 0.469, 0.7735, 0.8549], ["Al", 0.9511, 0.0234, 0.596], ["Al", 0.1937, 0.882, 0.8326], ["Al", 0.375, 0.9132, 0.1383], ["Al", 0.9947, 0.8554, 0.4217], ["O", 0.3424, 0.445, 0.4185], ["O", 0.4926, 0.8309, 0.0947], ["O", 0.3738, 0.6385, 0.9743], ["Al", 0.0512, 0.0906, 0.2696], ["Al", 0.7552, 0.2066, 0.5869], ["O", 0.5132, 0.6693, 0.5546], ["O", 0.9251, 0.7107, 0.4029], ["Al", 0.4712, 0.7363, 0.417], ["O", 0.5506, 0.9664, 0.8294], ["O", 0.7812, 0.2506, 0.7358], ["O", 0.6011, 0.2141, 0.5991], ["O", 0.048, 0.3131, 0.5154], ["O", 0.1652, 0.9972, 0.2127], ["Al", 0.8492, 0.4733, 0.1681], ["Al", 0.5711, 0.5438, 0.2065], ["O", 0.1515, 0.9699, 0.9579], ["O", 0.731, 0.5606, 0.4673], ["O", 0.0417, 0.8295, 0.8093], ["Al", 0.7355, 0.4268, 0.3809], ["O", 0.1468, 0.6347, 0.3947], ["O", 0.5994, 0.2868, 0.0719], ["Al", 0.4434, 0.3439, 0.3458], ["Al", 0.7373, 0.2086, 0.118], ["B", 0.457, 0.8992, 0.8489], ["O", 0.9692, 0.8651, 0.5803], ["O", 0.5441, 0.068, 0.3992], ["O", 0.3845, 0.6047, 0.7604], ["O", 0.352, 0.3184, 0.9951], ["O", 0.4004, 0.3539, 0.6784], ["O", 0.7384, 0.0187, 0.76]]}, "structure_after_r2scan": {"lattice_angstrom": [[11.569, -0.129, -0.041], [-0.129, 11.253, 0.075], [-0.041, 0.075, 11.328]], "sites_fractional": [["O", 0.8874, 0.4376, 0.3241], ["O", 0.9499, 0.1899, 0.3407], ["O", 0.9672, 0.521, 0.5086], ["O", 0.2292, 0.2141, 0.5942], ["Al", 0.834, 0.1214, 0.8406], ["Al", 0.1242, 0.9076, 0.0974], ["Al", 0.1179, 0.4915, 0.1568], ["Al", 0.7212, 0.5704, 0.9441], ["O", 0.6573, 0.8409, 0.7027], ["O", 0.9848, 0.5776, 0.1965], ["Al", 0.5088, 0.7195, 0.0054], ["Al", 0.2823, 0.0817, 0.9359], ["B", 0.2099, 0.7448, 0.4054], ["O", 0.1103, 0.6352, 0.6815], ["O", 0.5392, 0.3242, 0.8334], ["O", 0.8473, 0.5741, 0.0369], ["O", 0.8582, 0.6801, 0.6649], ["Al", 0.5303, 0.6104, 0.6981], ["Al", 0.5809, 0.544, 0.4778], ["Al", 0.1279, 0.1828, 0.4831], ["O", 0.2445, 0.4274, 0.84], ["Al", 0.3795, 0.3231, 0.8309], ["Al", 0.9763, 0.254, 0.0551], ["Al", 0.0097, 0.567, 0.3602], ["O", 0.0946, 0.3666, 0.0648], ["Al", 0.2493, 0.537, 0.3401], ["Al", 0.0064, 0.7431, 0.6869], ["Al", 0.0532, 0.4428, 0.6104], ["O", 0.3248, 0.7182, 0.3902], ["O", 0.9409, 0.9649, 0.3269], ["O", 0.9762, 0.4351, 0.7396], ["O", 0.1753, 0.0121, 0.7476], ["O", 0.7404, 0.1199, 0.2442], ["Al", 0.0597, 0.0809, 0.8475], ["O", 0.1807, 0.1691, 0.3363], ["B", 0.364, 0.6905, 0.8534], ["O", 0.9368, 0.2493, 0.9045], ["O", 0.4, 0.0389, 0.6075], ["Al", 0.2293, 0.5497, 0.7316], ["B", 0.6506, 0.947, 0.7599], ["O", 0.3898, 0.234, 0.2363], ["O", 0.582, 0.4026, 0.4036], ["O", 0.1565, 0.8453, 0.4224], ["Al", 0.3106, 0.3494, 0.5522], ["Al", 0.4844, 0.1328, 0.5227], ["Al", 0.2525, 0.6633, 0.0606], ["Al", 0.1966, 0.3333, 0.9555], ["O", 0.6072, 0.6097, 0.0512], ["Al", 0.9337, 0.3198, 0.4161], ["O", 0.9277, 0.0144, 0.9184], ["O", 0.1139, 0.604, 0.0234], ["O", 0.4092, 0.2558, 0.4708], ["O", 0.2584, 0.564, 0.1834], ["O", 0.25, 0.8127, 0.1062], ["O", 0.3451, 0.1691, 0.816], ["O", 0.4688, 0.4353, 0.1992], ["O", 0.5874, 0.4819, 0.6311], ["O", 0.5404, 0.6233, 0.3326], ["Al", 0.8591, 0.6298, 0.5166], ["O", 0.1166, 0.4475, 0.3096], ["Al", 0.5504, 0.3377, 0.6755], ["Al", 0.29, 0.1006, 0.6829], ["Al", 0.8724, 0.3582, 0.8121], ["O", 0.336, 0.0599, 0.0816], ["O", 0.8182, 0.7633, 0.8934], ["O", 0.8189, 0.078, 0.5186], ["O", 0.7495, 0.4208, 0.8962], ["Al", 0.2909, 0.105, 0.2439], ["O", 0.7909, 0.3102, 0.4781], ["O", 0.0607, 0.0486, 0.5044], ["O", 0.7357, 0.166, 0.9624], ["O", 0.6475, 0.6265, 0.8098], ["O", 0.9604, 0.1056, 0.7274], ["O", 0.1564, 0.1856, 0.9226], ["Al", 0.9325, 0.8629, 0.9219], ["O", 0.2077, 0.4559, 0.6064], ["O", 0.7099, 0.4821, 0.227], ["O", 0.8503, 0.3217, 0.1164], ["Al", 0.6547, 0.2933, 0.9251], ["Al", 0.9772, 0.6584, 0.061], ["O", 0.3905, 0.9821, 0.2808], ["O", 0.535, 0.8677, 0.3749], ["Al", 0.7507, 0.7378, 0.7578], ["O", 0.0067, 0.1256, 0.1255], ["O", 0.9967, 0.8146, 0.0613], ["O", 0.2529, 0.734, 0.8427], ["O", 0.3494, 0.9429, 0.8716], ["B", 0.4928, 0.9754, 0.353], ["Al", 0.4504, 0.3075, 0.1126], ["Al", 0.8368, 0.0789, 0.3545], ["O", 0.4693, 0.7778, 0.8547], ["Al", 0.9479, 0.0238, 0.5995], ["Al", 0.1931, 0.8765, 0.8333], ["Al", 0.3739, 0.9141, 0.1376], ["Al", 0.0053, 0.8625, 0.4301], ["O", 0.3443, 0.4486, 0.4175], ["O", 0.4903, 0.8343, 0.0959], ["O", 0.3778, 0.6362, 0.9752], ["Al", 0.0497, 0.0886, 0.2689], ["Al", 0.751, 0.2016, 0.5891], ["O", 0.5159, 0.6697, 0.5511], ["O", 0.934, 0.7138, 0.4056], ["Al", 0.473, 0.7361, 0.4127], ["O", 0.5497, 0.9733, 0.8225], ["O", 0.7832, 0.2538, 0.7348], ["O", 0.5987, 0.2106, 0.6028], ["O", 0.0419, 0.3082, 0.521], ["O", 0.1627, 0.993, 0.2166], ["Al", 0.8496, 0.4713, 0.1691], ["Al", 0.5765, 0.5455, 0.2037], ["O", 0.1519, 0.9685, 0.9559], ["O", 0.7338, 0.562, 0.4643], ["O", 0.0396, 0.8216, 0.8172], ["Al", 0.735, 0.4256, 0.3802], ["O", 0.1472, 0.639, 0.3931], ["O", 0.5976, 0.2819, 0.0734], ["Al", 0.4426, 0.3471, 0.3452], ["Al", 0.7335, 0.204, 0.1189], ["B", 0.4563, 0.9045, 0.8458], ["O", 0.9674, 0.8648, 0.5876], ["O", 0.5411, 0.0743, 0.3977], ["O", 0.3853, 0.6073, 0.7577], ["O", 0.3502, 0.3164, 0.9945], ["O", 0.4007, 0.3589, 0.678], ["O", 0.74, 0.0242, 0.7593]]}, "run_times": ["r²SCAN and HSE06 on the channel's crystal in our DFT code (4 atoms): 11 s on 16 vCPUs (Intel Xeon).", "melt and quench of the insulator on the channel with PET-MAD, 10 runs (307 atoms): 722 to 2,619 s each on 16 vCPUs (AMD EPYC, Intel Xeon).", "r²SCAN relaxation of the stack in our DFT code, 10 runs (397 atoms): 293 to 1,126 s each on 16 vCPUs (AMD EPYC, Intel Xeon).", "melt, quench and vibrations of the glass with PET-MAD, on its energy's gradient, 6 runs (125 atoms): 2,302 to 2,763 s each on 4 vCPUs (Intel Xeon).", "r²SCAN relaxation of the glass in our DFT code, 6 runs (125 atoms): 139 to 656 s each on 16 vCPUs (AMD EPYC).", "levels of the glass in our DFT code, once with HSE06 and twice with dielectric-dependent PBE0, 6 runs (125 atoms): 129 to 188 s each on 16 vCPUs (AMD EPYC)."]}